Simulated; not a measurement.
{"formula": "Sr3Ag2I8", "space_group": "C2/m", "property": "orbital make-up of the electronic states", "method": {"name": "r²SCAN+rVV10, with Löwdin's projections of the states", "program": "our DFT code", "known_error": "In our tests on 61 crystals, our DFT code and VASP agreed within 0.05 eV on a centre and 1 point on a share nine times in ten, but another choice of orbitals often changes a share by 10 to 60% of itself, and typically moves a centre by 0.1 eV, or by 0.3 for an early metal's d and 0.7 for a metal's p."}, "notes": ["Our DFT code projects the states on free atoms' orbitals, made orthogonal by Löwdin's method, and our own script averages over energy, so counts and shares are approximate.", "A shell's centre is the mean energy of the middle 80% of its filled states, over all its element's atoms, and its marks are the means around their 10% and 90% points. Its count includes its share of the bonds, so a formally empty shell has one too.", "Energies are from the valence-band top, and states are counted down to −12 eV, or −17 for I 5p. A shell may have gaps between its marks, so its centre is a mean and needn't be a level. Weight in a distant band can pull a mark far out, and the centre too.", "The shares of the highest filled and the lowest empty state are means over any states that are degenerate with them. Those within 0.3 eV can differ, since a flatter band nearby can outweigh that state.", "The empty d shell of Sr is projected on for the shares, and not for the counts.", "The d shell of Sr is wide enough to take in part of the neighbours' states, so its weight in the filled states can be too high.", "These states are calculated without spin–orbit coupling, which would split I 5p.", "The remaining notes are on the crystal's structure and ground state.", "r²SCAN+rVV10 puts Cu's and Ag's filled d levels too high, so such a compound's gap is typically 1 to 2 eV too narrow, and can close.", "With spin–orbit coupling a gap in r²SCAN+rVV10 is usually too narrow, so it needn't be nearer the real one than the gap without."], "caution": "Some of these results are doubtful; see the notes after them.", "structure": {"cell": {"a": 15.023, "b": 9.441, "c": 8.158, "beta": 111.17}, "sites": [["Ag", "4i", 0.3943, 0, 0.9271], ["Sr", "2a", 0, 0, 0], ["Sr", "4h", 0, 0.2534, 0.5], ["I", "4i", 0.1301, 0, 0.7511], ["I", "4i", 0.3681, 0, 0.2479], ["I", "8j", 0.1313, 0.246, 0.2566]], "relaxed_in": "r²SCAN+rVV10", "starting_structure": "a calculated one from the Alexandria database"}, "values": {"filled_shells": {"Ag 4d": {"electrons_per_atom": 9.9, "centre_eV": -2.44, "lower_mark_eV": -3.1, "upper_mark_eV": -0.6}, "I 5p": {"electrons_per_atom": 5.7, "centre_eV": -1.29, "lower_mark_eV": -2.7, "upper_mark_eV": -0.3}}, "shares_within_0.3_eV_of_the_valence_band_top_percent": {"I 5p": 78, "Ag 4d": 18, "Sr 4d": 2, "the rest": 2}, "shares_within_0.3_eV_of_the_conduction_band_bottom_percent": {"I 5p": 16, "Sr 4d": 16, "Ag 4d": 2, "the rest": 66}, "shares_of_the_highest_filled_state_percent": {"I 5p": 82, "Ag 4d": 16, "Sr 4d": 1, "the rest": 1}, "shares_of_the_lowest_empty_state_percent": {"I 5p": 14, "Sr 4d": 10, "Ag 4d": 2, "the rest": 75}}, "ground_state": {"method": "r²SCAN+rVV10", "program": "our DFT code", "energy_above_hull_meV_per_atom": 32, "magnetic_order": "none"}, "notes_on_the_results": {"notes": ["The rest of the states lies in shells that aren't named, such as most elements' outer s, or in no orbital, as between the atoms. At the conduction-band bottom it is so large that the named shells are a poor description. Most metals' empty p shells aren't projected on, so their neighbours' counts and shares take in part of that weight.", "The remaining notes are on the crystal's structure and ground state.", "The crystal's strongest bonds, judged by their lengths, formed layers before its relaxation, and now form a three-dimensional network."]}, "run_times": {"this_property": ["Our DFT code, r²SCAN+rVV10 single point with density of states, 2 runs (13 atoms, 4×4×4 k-mesh, 392-point k-mesh for the density of states): 68 s to 1.9 min each on 16 vCPUs (Intel Xeon).", "Of these, the runs added for the analysis of the shells (methods run: r²SCAN+rVV10) used 18 vCPU-minutes.", "Of these, the runs added for the analysis of the band edges (methods run: r²SCAN+rVV10) used 30 vCPU-minutes.", "A calculation may also rest on runs that weren't added for it."]}}